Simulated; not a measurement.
{"material": "amorphous SiO₂/largely crystalline HfO₂ with an oxide layer of 50% Sr and 50% Ti", "family": "dipole layers between amorphous silica and largely crystalline hafnia", "design": {"dopant": "Sr", "codopant": "Ti", "share": 50}, "added_cations_1e14_per_cm2": {"Sr": 3.63, "Ti": 3.63}, "method": "Learned potentials made this structure. NEP89 quenched the two films, and PET-MAD relaxed them, and then, with every mass set to 25 u, melted the middle of the stack at 5000 K, held it at 3200 K for 4.5 ps, cooled it to 1400 K in 9 ps and then to 100 K, and relaxed it. r²SCAN at 500 eV (PAW, Γ point, dipole correction) then relaxed it for up to 12 steps, towards 0.12 eV/Å. Atoms tagged 0 stayed where the potentials put them, and those tagged 2 moved as one body. The undoped stacks' and crystalline oxides' values were calculated beforehand in the DFT code, with the same PAW files. A threshold shift is the vacuum step of a blank, which is the same stack with a layer of HfO₂, less this stack's.", "check_against_measurements": "This method missed its check: for six elements, differences between mean shifts were 0.32 V off, where 0.25 was allowed and predicting no change gives 0.44. That supports a large change's direction, and not its size. The other quantities are unchecked. Measured with Sr alone, in other stacks: the most negative of five caps of unknown dose (Kirsch et al., Applied Physics Letters, 2008), whose shifts were 0.25 to 0.6 V in size (Sivasubramani et al., VLSI Symposium 2007). Measured with Ti alone, in other stacks: about +0.25 V for 1 nm of its oxide (Maeng et al., Applied Physics Letters 96, 082905, 2010).", "limits": "There is no silicon channel, gate metal or fixed charge, and the layer was put at the interface by hand. The potentials have no explicit long-range electrostatics. PET-MAD's energies favour large dipoles more than r²SCAN's do, so it probably exaggerates differences between layers. The slab's free faces can set its gap. The melt's height is fixed by an assumed volume for each oxide, which the added thickness mostly repeats.", "note": "This is one small glass. Its step scatters from glass to glass by 0.6 to 1.2 V, depending on the layer, so only the mean of many is a prediction. A state's shares are as the DFT code divides it among the atoms, and another division would give other shares.", "zero_of_the_shifts": "The blank only adds HfO₂ to HfO₂, which should shift nothing, yet its vacuum step lies 0.26 ± 0.05 V from that of the stack with no layer, for an unknown cause. So the zero of these shifts is unsure by about that much, and those from the blank were mostly more negative than the measured ones.", "threshold_shift_of_all_cells_V": {"mean": -0.597, "standard_error": 0.075, "cells": 128, "mean_from_the_stack_with_no_layer": -0.332}, "r2SCAN": {"vacuum_step_hafnia_less_silica_eV": -0.796, "slab_gap_eV": 3.5, "highest_filled_state_shares": {"O": 0.95, "Si": 0.0, "Hf": 0.05, "Ti": 0.0, "Sr": 0.0}, "lowest_empty_state_shares": {"O": 0.22, "Si": 0.01, "Hf": 0.02, "Ti": 0.74, "Sr": 0.01}, "threshold_shift_V": -0.627, "largest_force_left_eV_per_angstrom": 0.097, "dopants": {"Sr": {"effective_coordination_number": 5.79, "oxygen_bond_angstrom": 2.542, "share_of_its_oxygens_on_Si": 0.38, "share_of_its_oxygens_on_Hf": 0.52}, "Ti": {"effective_coordination_number": 4.69, "oxygen_bond_angstrom": 1.894, "share_of_its_oxygens_on_Si": 0.39, "share_of_its_oxygens_on_Hf": 0.5}}, "Si_O_Si_bridges": 43, "oxygens_on_one_Si": 10, "O_O_bonds": 0}, "structure_from_the_learned_potentials": {"cell_angstrom": [10.5, 10.5, 29.0], "elements": "O O Si O O O O O O Si Si O Si Si Si O O O Si O O O Si O O O Si Si O O Si O O O Si O Si O O Si O O O O O Si O Si O Si Si O O Si Si Si O O O O O Si O O O O Si Si O O O O Hf Hf O Hf O O Hf O Hf O O Hf Hf O Hf O Hf O O O O O O Hf O O O O O Hf O Hf O O Hf Hf O O Hf O O O O O O O O O Hf O O O O Hf O O Hf Hf Hf O O Hf O Hf Hf O O O O O Hf O O O O Ti O O O Sr Sr O Ti O O O Ti Sr O Ti O Sr", "tags": "10000100011111010100010000011110100100011101110110011100100100010010101011121212111122212122221111112211112121212221212212112212111122222222112211111111111111111111", "positions_angstrom": [[5.292, 4.475, 10.104], [2.27, 1.735, 8.352], [4.449, 5.534, 6.155], [8.019, 7.15, 5.162], [8.524, 3.012, 6.386], [1.739, 3.901, 10.14], [5.318, 6.712, 5.414], [0.569, 9.319, 8.602], [6.514, 10.289, 7.652], [2.858, 0.782, 9.528], [4.67, 5.441, 13.314], [6.107, 8.533, 9.877], [1.227, 2.541, 10.992], [5.319, 1.255, 11.611], [6.81, 8.898, 8.47], [9.357, 8.773, 14.322], [5.598, 1.404, 5.789], [8.346, 9.059, 9.069], [6.651, 0.181, 6.054], [6.735, 7.722, 7.36], [9.37, 0.597, 7.806], [5.97, 2.691, 11.802], [8.494, 4.187, 7.499], [1.124, 5.967, 8.278], [9.398, 8.479, 6.853], [2.342, 7.92, 7.131], [1.857, 1.486, 6.764], [9.35, 3.89, 10.156], [6.455, 0.241, 11.123], [2.148, 8.116, 16.316], [8.654, 9.844, 13.322], [7.057, 4.287, 8.199], [6.043, 5.259, 12.419], [2.818, 5.676, 6.06], [5.484, 4.293, 8.544], [1.406, 7.682, 13.447], [4.62, 2.615, 6.287], [8.17, 0.663, 5.617], [8.886, 5.684, 7.083], [6.584, 9.126, 11.355], [10.206, 7.111, 16.265], [5.602, 8.499, 12.43], [1.88, 10.378, 6.532], [8.121, 9.01, 11.994], [1.579, 1.0, 10.517], [1.114, 5.424, 9.851], [4.791, 5.529, 7.75], [1.955, 6.391, 12.598], [9.556, 0.662, 13.186], [1.972, 9.331, 7.766], [1.638, 6.504, 6.811], [7.871, 4.097, 10.767], [1.975, 2.45, 12.424], [6.349, 4.149, 11.288], [9.27, 1.555, 6.482], [6.573, 7.714, 5.74], [10.055, 5.338, 10.313], [0.367, 1.914, 6.205], [4.869, 4.063, 5.555], [7.238, 10.306, 14.054], [4.868, 2.918, 7.889], [9.285, 6.987, 6.201], [3.149, 9.836, 8.758], [10.111, 2.728, 10.991], [9.59, 3.572, 8.527], [6.321, 9.27, 5.267], [5.793, 0.422, 14.524], [9.541, 9.507, 8.109], [4.122, 1.16, 10.492], [3.066, 2.214, 5.967], [1.732, 6.455, 10.965], [0.346, 6.641, 5.809], [4.683, 4.609, 19.644], [8.224, 4.203, 19.659], [8.348, 3.028, 17.923], [3.074, 0.771, 22.301], [1.215, 10.18, 14.883], [8.324, 9.862, 21.822], [4.844, 10.284, 19.589], [6.573, 7.457, 23.835], [9.957, 1.634, 18.228], [3.905, 4.065, 13.537], [10.118, 5.73, 20.138], [6.377, 2.424, 17.427], [10.074, 6.018, 22.312], [3.07, 4.644, 23.786], [8.327, 3.354, 23.408], [1.155, 0.462, 18.03], [4.825, 8.605, 23.406], [6.37, 3.369, 19.465], [1.325, 7.134, 22.02], [4.823, 1.889, 22.015], [4.824, 7.136, 22.017], [3.072, 9.895, 23.769], [6.582, 0.645, 20.286], [8.099, 9.934, 19.676], [9.674, 1.417, 16.148], [4.873, 0.831, 13.137], [10.061, 0.267, 20.058], [4.897, 6.25, 18.349], [10.072, 7.456, 23.835], [3.074, 6.018, 22.312], [3.051, 0.55, 20.237], [1.088, 4.292, 19.748], [3.462, 8.994, 18.682], [9.968, 3.057, 19.928], [6.573, 6.021, 22.309], [2.652, 3.841, 17.178], [10.078, 2.204, 23.829], [5.021, 0.983, 18.053], [8.324, 8.608, 23.407], [6.658, 5.789, 20.186], [8.329, 4.613, 21.829], [1.328, 1.888, 22.01], [1.32, 9.86, 21.822], [8.711, 8.147, 18.879], [6.576, 9.9, 23.778], [1.117, 8.03, 18.988], [4.83, 9.861, 21.823], [10.079, 4.646, 23.786], [1.496, 9.897, 19.625], [3.074, 2.201, 23.835], [4.726, 3.771, 17.551], [1.371, 5.598, 18.111], [4.82, 4.61, 21.829], [4.824, 3.354, 23.41], [6.286, 8.815, 19.318], [6.575, 4.647, 23.78], [2.862, 7.107, 18.022], [6.894, 7.063, 18.616], [10.137, 6.853, 18.273], [2.939, 3.51, 19.268], [8.323, 7.137, 22.018], [10.076, 0.769, 22.302], [6.574, 2.207, 23.831], [1.324, 8.604, 23.406], [6.574, 0.771, 22.303], [3.077, 7.454, 23.838], [10.074, 9.898, 23.777], [8.326, 1.888, 22.015], [6.71, 4.198, 16.192], [0.73, 3.264, 17.723], [1.327, 3.353, 23.408], [1.324, 4.609, 21.827], [5.212, 6.086, 14.68], [8.19, 0.552, 18.122], [3.594, 6.528, 12.701], [0.054, 1.192, 14.663], [6.577, 6.909, 16.673], [3.08, 5.926, 20.162], [8.45, 5.618, 18.186], [3.118, 0.099, 16.56], [3.462, 9.15, 13.171], [1.404, 5.093, 13.351], [0.682, 8.292, 15.131], [0.352, 2.977, 14.436], [6.052, 1.597, 15.573], [2.689, 2.679, 15.578], [5.402, 5.423, 16.439], [6.845, 7.842, 14.505], [3.33, 5.609, 16.512], [2.154, 3.47, 13.896], [4.897, 9.697, 15.084], [9.255, 4.174, 16.005]]}, "structure_after_r2SCAN": {"cell_angstrom": [10.5, 10.5, 29.0], "elements": "O O Si O O O O O O Si Si O Si Si Si O O O Si O O O Si O O O Si Si O O Si O O O Si O Si O O Si O O O O O Si O Si O Si Si O O Si Si Si O O O O O Si O O O O Si Si O O O O Hf Hf O Hf O O Hf O Hf O O Hf Hf O Hf O Hf O O O O O O Hf O O O O O Hf O Hf O O Hf Hf O O Hf O O O O O O O O O Hf O O O O Hf O O Hf Hf Hf O O Hf O Hf Hf O O O O O Hf O O O O Ti O O O Sr Sr O Ti O O O Ti Sr O Ti O Sr", "tags": "10000100011111010100010000011110100100011101110110011100100100010010101011121212111122212122221111112211112121212221212212112212111122222222112211111111111111111111", "positions_angstrom": [[5.25, 4.416, 10.102], [2.27, 1.735, 8.352], [4.449, 5.534, 6.155], [8.019, 7.15, 5.162], [8.524, 3.012, 6.386], [1.666, 3.886, 10.128], [5.318, 6.712, 5.414], [0.569, 9.319, 8.602], [6.514, 10.289, 7.652], [2.816, 0.776, 9.529], [4.546, 5.451, 13.255], [6.067, 8.514, 9.839], [1.158, 2.516, 10.964], [5.226, 1.263, 11.605], [6.81, 8.898, 8.47], [9.198, 8.82, 14.245], [5.598, 1.404, 5.789], [8.343, 9.057, 9.064], [6.651, 0.181, 6.054], [6.735, 7.722, 7.36], [9.37, 0.597, 7.806], [5.935, 2.668, 11.855], [8.494, 4.187, 7.499], [1.124, 5.967, 8.278], [9.398, 8.479, 6.853], [2.342, 7.92, 7.131], [1.857, 1.486, 6.764], [9.295, 3.88, 10.158], [6.322, 0.23, 11.074], [1.939, 8.13, 16.21], [8.52, 9.89, 13.237], [7.057, 4.287, 8.199], [5.949, 5.247, 12.408], [2.818, 5.676, 6.06], [5.484, 4.293, 8.544], [1.27, 7.671, 13.372], [4.62, 2.615, 6.287], [8.17, 0.663, 5.617], [8.886, 5.684, 7.083], [6.472, 9.12, 11.323], [9.964, 7.16, 16.144], [5.495, 8.489, 12.395], [1.88, 10.378, 6.532], [8.012, 9.034, 11.925], [1.5, 0.976, 10.47], [1.052, 5.412, 9.831], [4.791, 5.529, 7.75], [1.834, 6.392, 12.524], [9.425, 0.702, 13.079], [1.972, 9.331, 7.766], [1.638, 6.504, 6.811], [7.819, 4.079, 10.787], [1.902, 2.398, 12.392], [6.293, 4.119, 11.303], [9.27, 1.555, 6.482], [6.573, 7.714, 5.74], [9.991, 5.331, 10.29], [0.367, 1.914, 6.205], [4.869, 4.063, 5.555], [7.106, 10.364, 13.966], [4.868, 2.918, 7.889], [9.285, 6.987, 6.201], [3.149, 9.836, 8.758], [10.047, 2.711, 10.982], [9.59, 3.572, 8.527], [6.321, 9.27, 5.267], [5.657, 0.433, 14.471], [9.541, 9.507, 8.109], [4.044, 1.242, 10.476], [3.066, 2.214, 5.967], [1.642, 6.485, 10.898], [0.346, 6.641, 5.809], [4.394, 4.619, 19.524], [7.944, 4.228, 19.536], [8.075, 3.048, 17.804], [2.745, 0.786, 22.164], [1.04, 10.198, 14.783], [7.995, 9.878, 21.685], [4.531, 10.304, 19.471], [6.244, 7.473, 23.698], [9.664, 1.629, 18.11], [3.789, 4.076, 13.523], [9.8, 5.744, 20.003], [6.094, 2.449, 17.348], [9.745, 6.034, 22.175], [2.741, 4.66, 23.648], [7.998, 3.369, 23.271], [0.851, 0.438, 17.88], [4.496, 8.621, 23.269], [6.087, 3.389, 19.357], [0.996, 7.15, 21.882], [4.494, 1.904, 21.878], [4.495, 7.152, 21.88], [2.743, 9.91, 23.632], [6.268, 0.672, 20.148], [7.781, 9.956, 19.541], [9.413, 1.451, 16.006], [4.723, 0.802, 13.094], [9.752, 0.286, 19.913], [4.607, 6.275, 18.248], [9.743, 7.472, 23.698], [2.745, 6.033, 22.175], [2.731, 0.576, 20.099], [0.775, 4.305, 19.615], [3.151, 9.01, 18.572], [9.669, 3.062, 19.812], [6.244, 6.036, 22.172], [2.366, 3.841, 17.083], [9.749, 2.219, 23.691], [4.717, 1.007, 17.932], [7.995, 8.624, 23.27], [6.35, 5.8, 20.062], [8.0, 4.628, 21.692], [0.999, 1.904, 21.873], [0.99, 9.876, 21.684], [8.41, 8.178, 18.74], [6.247, 9.916, 23.641], [0.826, 8.028, 18.879], [4.5, 9.877, 21.686], [9.75, 4.662, 23.649], [1.19, 9.905, 19.494], [2.745, 2.216, 23.698], [4.435, 3.79, 17.469], [1.053, 5.598, 17.961], [4.49, 4.626, 21.692], [4.494, 3.369, 23.273], [5.978, 8.841, 19.192], [6.245, 4.663, 23.643], [2.578, 7.101, 17.955], [6.61, 7.09, 18.523], [9.839, 6.878, 18.142], [2.636, 3.535, 19.172], [7.994, 7.153, 21.88], [9.747, 0.785, 22.165], [6.245, 2.222, 23.694], [0.995, 8.62, 23.269], [6.245, 0.787, 22.166], [2.747, 7.47, 23.701], [9.744, 9.914, 23.64], [7.996, 1.904, 21.878], [6.422, 4.233, 16.118], [0.449, 3.253, 17.614], [0.998, 3.368, 23.271], [0.995, 4.624, 21.69], [5.026, 6.17, 14.602], [7.877, 0.576, 17.986], [3.474, 6.516, 12.609], [-0.104, 1.223, 14.581], [6.294, 6.943, 16.598], [2.763, 5.958, 20.004], [8.168, 5.638, 18.053], [2.891, 0.09, 16.459], [3.362, 9.076, 13.197], [1.279, 5.064, 13.212], [0.498, 8.311, 15.043], [0.207, 3.014, 14.354], [5.874, 1.64, 15.483], [2.491, 2.641, 15.513], [5.117, 5.457, 16.354], [6.723, 7.904, 14.51], [3.049, 5.604, 16.402], [2.021, 3.462, 13.838], [4.805, 9.691, 15.055], [8.984, 4.142, 15.877]]}, "run_times": ["melt and quench of 2 cells with the learned potential PET-MAD, 64 runs (164 atoms): 2,207 to 5,026 s each on 4 vCPUs (AMD EPYC, Intel Xeon).", "r²SCAN relaxation, 128 runs (164 atoms): 118 to 1,129 s each on 16 vCPUs (AMD EPYC, Intel Xeon).", "HSE06 single point, 4 runs (164 atoms): 443 to 894 s each on 16 vCPUs (AMD EPYC, Intel Xeon)."]}